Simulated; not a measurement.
{"formula": "FeBO3", "space_group": "R-3c", "property": "core-level shift in X-ray photoemission", "of": {"line": "O 1s", "reference": "IrO₂, in space group 136"}, "method": {"name": "r²SCAN without a U or spin–orbit coupling, with a core electron taken out of one atom in a supercell of 80 atoms, and the valence electrons relaxed (ΔSCF). Our own script subtracts the reference crystal's result", "program": "VASP 6.6.1, with our DFT code and pydefect 0.10.1 for a charged supercell's images", "known_error": "Our only tests on magnets were ten lines of Fe, Co, Ni, NiO, Co₃Sn₂S₂, CuBi₂O₄ and VN (to which r²SCAN gives moments), of which divalent Cu's lay 1.5 eV below the measured one, and the others from 0.7 below to 0.4 above, while in ionic oxides without moments most lines were about 1 eV too high."}, "notes": ["The spins were started in the crystal's antiferromagnetic order, but without its U. The reference, IrO₂, is calculated with no moments allowed, so any shift includes what the moments themselves do.", "The hole leaves the supercell charged. The screening part includes a correction of +0.39 eV for its periodic images, with the electrons' permittivity of 5.6 to 6.0 that our DFT code gives in PBEsol+U.", "Counted from the valence band's top, as the known error's measurements of such crystals are too, a shift tells as much of that top as of the atom's charge. Counted from the Fermi level, as most spectra are, the line would lie higher by up to that top's real distance from the conduction band. The top is r²SCAN's, whose error differs between kinds of state, so a small shift between two crystals with unlike tops may be the functional's.", "A positive shift is a higher binding energy than the reference's. The initial-state part is from the level's depth in the ground state, and the screening part is positive where the hole is screened less well than in the reference. Satellites, vibrations and surfaces are left out.", "The level's depth is from the crystal's own cell, and the screening part from two runs of the supercell with the same settings, with the hole and without. There the hole's atom is a species of its own, and the others may have softer PAW files.", "The reference was calculated at its measured structure.", "The remaining notes are on the crystal's structure and ground state.", "In our tests on oxides, the gap in r²SCAN with a U missed measured ones by 0.5 eV on average, and was about as often too wide as too narrow.", "r²SCAN+U can choose the wrong magnetic order, or give one to a crystal that really has none."], "values": {"binding_energy_from_the_valence_band_top_eV": 528.96, "binding_energy_shift_eV": -1.04, "initial_state_part_eV": -2.71, "screening_part_eV": 1.67, "counted_from": "the valence band's top", "reference_counted_from": "the Fermi level"}, "structure": {"cell": {"a": 4.633, "c": 14.535}, "sites": [["Fe", "6b", 0, 0, 0], ["B", "6a", 0, 0, 0.25], ["O", "18e", 0.2972, 0, 0.25]], "relaxed_in": "r²SCAN+U (U = 2.5 eV on Fe)", "starting_structure": "a measured one from the Crystallography Open Database"}, "ground_state": {"method": "r²SCAN+U", "program": "our DFT code", "energy_above_hull_meV_per_atom": 0, "magnetic_order": "antiferromagnetic"}, "run_times": {"this_property": ["Our DFT code, PBEsol+U DFPT permittivity and Born charges with their ground state (10 atoms, 200 k-points, further k-points of its own for the field's response, spin-polarised): 19 s on 16 vCPUs (AMD EPYC).", "pydefect, image-charge correction: 2 s on 4 vCPUs (Intel Xeon).", "Its runs, timed or not, include those on its reference."]}}